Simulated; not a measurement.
{"material": "amorphous Zn₄₁In₂₈Sn₂₄W₇ oxide", "family": "amorphous oxide semiconductors", "design": {"base": "Zn", "second": "In", "second_percent": 28, "third": "Sn", "third_percent": 24, "fourth": "W", "fourth_percent": 7}, "nominal_atomic_percent": {"In": 11.11, "O": 60.32, "Sn": 9.52, "W": 2.78, "Zn": 16.27}, "method": "One cell of this glass, which learned potentials quenched from the melt and DFT then relaxed. One cell's values scatter about the glass's. Springs kept the hot anions from pairing. So fast a quench leaves more disorder than a real glass has, and the composition may really crystallise or unmix. VASP then calculated the cells in r²SCAN+rVV10 at one k-point, without spin. A cell counts as relaxed if no force is over 0.15 eV/Å. A learned potential proposes how the ions follow a strain or a field, and directions in which it slides are pinned. That can leave one cell's modulus a fifth too high. The moduli are Voigt's averages, an upper bound. Neighbours are counted within 1.32 times the cation's usual distance to its three nearest anions, and their means are over the cations. The mean bond length averages each kind of bond's median. The formation energy is from the elements' crystals and molecules, whose runs had their own cutoff and k-meshes, with no correction. The electrons' responses are plain r²SCAN's. ε∞ is from our DFT code, by perturbation theory on a 3×3×3 mesh, with the cells as VASP had relaxed them. The ions' part of κ is VASP's, with Born charges from a finite field at one k-point. The spectrum is VASP's, of independent electrons on a 3×3×3 mesh, with the empty bands raised by HSE06's shift. Tauc's line is fitted where α is 30,000 to 200,000 per cm, and no gap is given where it ends well below the cells' lowest transitions. The index is at 633 nm, from our DFT code's ε∞, with that spectrum's dispersion.", "check_against_measurements": {"summary": "Against measurements on dense films and bulk glasses of oxides and oxynitrides, this method's mean error, and its root-mean-square error in a change, were: density 1% low and 5% (45 cases); Young's modulus 18% low and 21% (29 cases); index 1% high and 3% (34 cases); dielectric constant κ 3% low and 37% (76 cases); Tauc gap 13% low and 23% (31 cases, and 1 with no value). Over amorphous materials of all sorts, they were 1% high and 2% for 50 bond lengths, and 1% high and 13% for 53 coordination numbers. No formation energy or thermal conductivity was compared. Those cases had ε∞ from VASP's finite field at one k-point, so the index and κ with our DFT code's ε∞ haven't been compared with measurements.", "properties": {"density": {"bar": "met", "least_change_taken_as_resolved": "12%"}, "Young's modulus": {"bar": "missed, with an error in a change of 21% (23% among films), against a bar of 11% and 64% for predicting no change", "least_change_taken_as_resolved": "26%"}, "refractive index": {"bar": "missed, with an error in a change of 4.1% among films, against a bar of 3.5% and 19% for predicting no change", "least_change_taken_as_resolved": "7%"}, "dielectric constant κ": {"bar": "missed, with an error in a change of 37% (45% among films), against a bar of 15% and 90% for predicting no change", "least_change_taken_as_resolved": "57%"}, "mean bond length": {"bar": "missed, with an error in a change of 2.7% among films, against a bar of 2% and 22% for predicting no change", "least_change_taken_as_resolved": "4%"}, "mean coordination number": {"bar": "missed, with an error in a change of 13% (15% among films), against a bar of 10% and 69% for predicting no change", "least_change_taken_as_resolved": "17%"}}}, "atoms_in_the_cell": {"In": 10, "O": 58, "Sn": 9, "W": 3, "Zn": 16}, "density_g_per_cm3": 6.386, "youngs_modulus_gpa": 89.736, "mean_coordination": 5.079, "mean_bond_length_angstrom": 2.049, "formation_energy_ev_per_atom": -1.749, "static_dielectric_constant": 17.649, "refractive_index": 2.123, "bulk_modulus_gpa": 93.915, "shear_modulus_gpa": 33.465, "electronic_dielectric_constant": 4.272, "hse06_gap_between_levels_at_gamma_ev": 2.513, "failures": [], "structure_from_the_learned_potential": {"cubic_cell_side_angstrom": 10.746, "positions_angstrom": {"In": [[2.553, 2.879, 3.24], [5.658, 1.818, 4.225], [4.903, 5.185, 3.106], [5.367, 10.402, 7.318], [8.007, 8.345, 8.491], [2.803, 8.72, 9.693], [10.702, 0.346, 2.829], [2.234, 5.844, 1.081], [7.805, 8.881, 2.59], [8.951, 5.299, 8.102]], "O": [[5.86, 8.883, 8.816], [4.735, 0.419, 5.436], [0.784, 8.737, 5.688], [7.635, 0.967, 6.858], [3.297, 10.006, 7.845], [0.453, 5.262, 2.15], [1.12, 3.213, 4.64], [3.478, 4.17, 1.848], [5.703, 5.714, 4.906], [2.375, 4.689, 10.001], [2.662, 5.44, 5.733], [1.903, 7.935, 7.963], [6.634, 8.774, 0.812], [3.444, 1.834, 10.72], [6.184, 8.768, 6.122], [8.842, 4.871, 3.4], [10.563, 6.185, 4.88], [4.202, 3.42, 4.523], [4.149, 9.751, 0.51], [4.097, 7.154, 10.355], [9.972, 5.061, 9.929], [0.405, 7.775, 2.883], [8.303, 6.809, 6.894], [7.261, 6.294, 9.445], [6.025, 3.271, 6.61], [0.468, 10.433, 7.944], [8.01, 10.219, 9.691], [1.907, 10.028, 2.849], [1.395, 1.707, 1.949], [9.685, 1.474, 9.686], [3.706, 3.443, 7.757], [6.521, 1.081, 0.801], [9.279, 1.759, 1.959], [6.854, 10.453, 3.869], [3.35, 7.004, 2.46], [9.719, 7.841, 9.631], [9.954, 3.278, 6.35], [5.696, 8.125, 3.187], [6.091, 3.311, 2.568], [5.874, 5.996, 1.485], [1.361, 7.401, 0.007], [0.249, 5.552, 7.548], [7.651, 2.496, 4.409], [1.504, 10.193, 10.673], [8.868, 7.037, 1.756], [9.893, 0.417, 4.694], [5.15, 3.639, 10.092], [1.835, 0.589, 5.814], [4.149, 1.376, 2.519], [8.559, 7.746, 4.218], [4.606, 6.188, 7.421], [3.327, 8.613, 5.205], [8.908, 9.435, 6.94], [9.516, 9.83, 1.579], [1.597, 2.311, 8.904], [5.492, 0.938, 8.917], [7.909, 3.809, 0.612], [7.988, 3.45, 8.33]], "Sn": [[5.108, 2.485, 1.033], [2.73, 0.28, 1.362], [5.132, 9.377, 4.578], [4.543, 4.609, 6.191], [0.763, 4.739, 5.855], [8.003, 2.837, 6.34], [8.17, 3.259, 2.533], [4.938, 7.774, 1.34], [6.079, 10.294, 10.32]], "W": [[3.036, 3.186, 9.387], [10.04, 6.332, 3.051], [1.695, 9.859, 6.785]], "Zn": [[5.424, 6.908, 8.929], [9.732, 7.954, 5.864], [9.329, 3.273, 10.113], [0.595, 6.764, 9.01], [6.535, 5.014, 0.005], [8.873, 6.397, 0.003], [0.685, 0.77, 9.605], [6.132, 2.724, 8.559], [8.196, 10.445, 5.372], [10.664, 8.644, 0.531], [7.038, 7.037, 5.385], [0.207, 1.729, 5.53], [2.107, 8.286, 3.676], [8.695, 0.617, 0.473], [3.111, 7.167, 6.618], [8.975, 0.317, 8.17]]}}, "structure_relaxed_by_dft": {"cubic_cell_side_angstrom": 10.723, "positions_angstrom": {"In": [[2.539, 2.88, 3.227], [5.638, 1.831, 4.221], [4.878, 5.195, 3.107], [5.377, 10.399, 7.302], [7.989, 8.315, 8.477], [2.807, 8.714, 9.669], [10.68, 0.34, 2.827], [2.244, 5.828, 1.061], [7.797, 8.859, 2.584], [8.953, 5.283, 8.097]], "O": [[5.84, 8.866, 8.793], [4.718, 0.441, 5.434], [0.806, 8.711, 5.644], [7.589, 0.955, 6.84], [3.303, 10.008, 7.846], [0.49, 5.249, 2.167], [1.101, 3.206, 4.613], [3.485, 4.143, 1.822], [5.707, 5.686, 4.906], [2.384, 4.709, 9.945], [2.658, 5.43, 5.693], [1.916, 7.929, 7.93], [6.622, 8.753, 0.816], [3.422, 1.825, 10.688], [6.178, 8.775, 6.081], [8.834, 4.853, 3.377], [10.553, 6.18, 4.875], [4.18, 3.421, 4.506], [4.149, 9.729, 0.535], [4.08, 7.138, 10.343], [9.961, 5.029, 9.927], [0.389, 7.786, 2.853], [8.3, 6.776, 6.873], [7.247, 6.288, 9.423], [6.008, 3.263, 6.594], [0.476, 10.369, 7.932], [7.986, 10.191, 9.675], [1.921, 10.007, 2.864], [1.381, 1.705, 1.943], [9.667, 1.456, 9.649], [3.683, 3.415, 7.711], [6.493, 1.099, 0.8], [9.273, 1.763, 1.947], [6.825, 10.451, 3.825], [3.345, 6.966, 2.473], [9.702, 7.806, 9.602], [9.93, 3.268, 6.341], [5.682, 8.091, 3.199], [6.073, 3.319, 2.564], [5.865, 5.985, 1.482], [1.369, 7.394, 0.002], [0.273, 5.52, 7.542], [7.637, 2.495, 4.399], [1.508, 10.17, 10.658], [8.85, 7.037, 1.757], [9.852, 0.398, 4.683], [5.109, 3.637, 10.052], [1.837, 0.611, 5.816], [4.135, 1.369, 2.523], [8.55, 7.728, 4.206], [4.589, 6.161, 7.411], [3.319, 8.626, 5.228], [8.882, 9.413, 6.929], [9.5, 9.811, 1.574], [1.559, 2.326, 8.879], [5.47, 0.942, 8.914], [7.871, 3.792, 0.602], [7.971, 3.443, 8.315]], "Sn": [[5.075, 2.501, 1.035], [2.727, 0.284, 1.368], [5.101, 9.384, 4.548], [4.527, 4.592, 6.177], [0.768, 4.722, 5.842], [7.977, 2.828, 6.33], [8.142, 3.243, 2.521], [4.926, 7.759, 1.346], [6.062, 10.274, 10.31]], "W": [[3.025, 3.178, 9.353], [10.026, 6.319, 3.05], [1.719, 9.831, 6.765]], "Zn": [[5.402, 6.888, 8.913], [9.729, 7.943, 5.853], [9.309, 3.244, 10.106], [0.616, 6.749, 8.985], [6.505, 5.006, 10.71], [8.858, 6.366, 0.019], [0.696, 0.759, 9.574], [6.129, 2.716, 8.553], [8.151, 10.398, 5.352], [10.637, 8.612, 0.539], [7.022, 7.027, 5.378], [0.196, 1.715, 5.511], [2.059, 8.268, 3.724], [8.685, 0.61, 0.469], [3.107, 7.148, 6.598], [8.954, 0.313, 8.148]]}}, "run_times": ["r²SCAN response to a field in our DFT code, 4 runs (96 to 101 atoms): 27 to 32 s each on one H100."]}